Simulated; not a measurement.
{"formula": "FeRh6Cu", "space_group": "P4/mmm", "property": "magnetocrystalline anisotropy and orbital moments", "method": {"name": "r²SCAN with spin–orbit coupling, in the projected form, by second variation, summed by tetrahedra", "program": "dft", "known_error": "On 20 ferromagnetic metals in our tests, given their measured structures and orders, it had the measured easy direction for 16 and the anisotropy constant within a factor of two for 10, but another order can reverse its sign. r²SCAN has no unique form for spins that can tilt. On 60 random magnets with small cells, in the DFT code but with smearing, older PAW data and coarser k-meshes, the spin–orbit part in its multicollinear form, which we trust less, differed from the projected form's by a median of 21%, and had the other sign for 6. In the projected form, second variation came within 10% of self-consistent runs for 56 of the 58 of those that had both."}, "notes": ["The anisotropy is for 0 K, and includes the dipolar energy. We haven't tested the orbital moments against measurements.", "An element's sites are numbered as they come in the structure.", "The remaining notes are on the crystal's structure and ground state.", "r²SCAN puts the magnetic metals Cr, Fe and Co too low in energy beside many of their compounds, so one that has been made can seem unstable, most of all where that element is among its competing phases.", "r²SCAN can give a metal moments that are too large, or that the real one lacks, and can choose the wrong order."], "caution": "Some of these results are doubtful; see the notes after them.", "structure": {"cell": {"a": 3.773, "c": 7.533}, "sites": [["Fe", "1a", 0, 0, 0], ["Rh", "1c", 0.5, 0.5, 0], ["Rh", "1d", 0.5, 0.5, 0.5], ["Rh", "4i", 0, 0.5, 0.2493], ["Cu", "1b", 0, 0, 0.5]], "relaxed_in": "r²SCAN", "starting_structure": "a calculated one from the Alexandria database"}, "values": {"anisotropy_constant_MJ_per_m3": -0.2, "anisotropy_energy_meV_per_magnetic_atom": -0.13, "easy_plane_at_right_angles_to": "c", "direction_is_clear_of_the_k_point_error": false, "spin_magnetisation_T": 0.59, "orbital_moments_μB": {"spins along c": {"Fe": 0.055, "Rh1": 0.024, "Rh2": 0.025, "Rh3": 0.026, "Cu": 0.009}, "spins along [110]": {"Fe": 0.062, "Rh1": 0.027, "Rh2": 0.032, "Rh3": 0.026, "Cu": 0.005}}}, "ground_state": {"method": "r²SCAN", "program": "dft", "energy_above_hull_meV_per_atom": 51, "magnetic_order": "ferromagnetic"}, "notes_on_the_results": {"notes": ["Spin–orbit coupling is added to the collinear state by second variation. In r²SCAN the spin moments within atomic spheres are Fe 3.38, Rh1 0.44, Rh2 0.31, Rh3 0.35, Cu 0.11 μB. The magnetic atoms are taken to be those of Fe.", "The spins come out lying in the plane at right angles to c. Along c they cost 0.134 meV per magnetic atom more, so K = −0.200 MJ/m³, to within about 0.118 from the k-points and how they are summed. K is too near its error, so which direction is easier isn't settled.", "In meV per magnetic atom, the energy along [110] less that along c is made of −0.114 from spin–orbit coupling in second variation with smearing, +0.021 from removing the smearing and −0.041 from the dipolar fields between the atoms (without a sample's shape). Half the change in each element's spin–orbit energy is Fe −0.185, Rh +0.050, Cu +0.006. That splits what two elements cause together equally between them, and would add up to the first part if second order were exact.", "Orbital moments are means over a site's atoms, projected on orthogonalised (Löwdin) atomic orbitals, in second variation, and positive where parallel to the atom's spin.", "The anisotropy field 2|K|/M would be 0.85 T, but no field, magnetic hardness or energy product is given as a value, since K's sign isn't settled.", "The dipolar part is summed over the spin density of the run without spin–orbit coupling. It leaves out each atom's field on itself, taking an atom to be all the points that lie nearest to it.", "In its projected form, r²SCAN sees the spin density only along the direction that is being tested, so a tilt of the spins away from that direction has no exchange field.", "The finest k-mesh has 11,664 points. The directions' energies are summed on it by tetrahedra, which have no smearing but converge more slowly with the k-mesh. The density, the spin and orbital moments and the elements' shares have a Gaussian smearing of 0.1 eV. The PAW data and the cutoff, of 561 eV, are the defaults of the DFT code."]}, "run_times": {"this_property": ["r²SCAN single point (8 atoms, 432 k-points, spin-polarised): 16 s on 4 vCPUs (Intel Xeon).", "NumPy and SciPy, dipolar sum over the spin density: 3 s on 4 vCPUs (Intel Xeon).", "r²SCAN single point with force-theorem magnetic anisotropy, continued from the converged state, 2 runs (8 atoms, 432 k-points, spin-polarised): 3.5 min (3,456-point k-mesh for the non-self-consistent bands) and 8.3 min (11,664-point k-mesh for the non-self-consistent bands) on 4 vCPUs (Intel Xeon).", "Together these used 48 vCPU-minutes."]}}